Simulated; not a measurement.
{"formula": "FeP4", "space_group": "P2_1/c", "property": "the paramagnet's gap, local moments and mass enhancement, from its d electrons' repulsion", "method": {"name": "DFT+DMFT, starting from the crystal as relaxed in r²SCAN", "program": "w2dynamics 1.1.5; Quantum ESPRESSO 7.5; TRIQS 4.0.2", "settings": {"double_counting": "fixed", "kelvin": 600, "anion_u": true}, "run_in": "r²SCAN+DMFT at 600 K with a fixed double counting", "by_quantity": ["band gap: r²SCAN+DMFT at 600 K with a fixed double counting, paramagnetic"], "in_general": "Dynamical mean-field theory solves open d shells' density–density repulsion by quantum Monte Carlo, without magnetic order, spin–orbit coupling or correlations between atoms. It starts from DFT, with a fixed U lowering anions' p levels. U is from linear response (±0.5 eV), and J 70% of the atom's. Gaps are mostly within 1 eV of measurement (Fe₂O₃'s is nearly doubled), γ within about threefold. Some Mott insulators stay metallic. Its bands are r²SCAN's, or PBEsol's if that loop fails, lets a d count run away or loses a high spin. In our tests its gaps on r²SCAN's and PBEsol's bands differed by up to about 0.8 eV, either way. On r²SCAN's its γ was lower in 9 of 10 metals, typically by 15%, and so further below measurement in 8. On r²SCAN's bands over a third of the high-spin oxides of Mn, Fe and Co didn't settle, and so got no values. On PBEsol's, the fluoride MnF₂'s gap is 2 to 4 eV too narrow. Quantum ESPRESSO gives the bands and U. TRIQS gives the orbitals and lattice sums, and w2dynamics the Monte Carlo, which TRIQS repeats. Our own scripts run the loop, fit the self-energy, and derive gaps, masses and γ.", "caveats": ["A broad band may give none, though it holds many states. The gap is found from a self-energy that is continued from imaginary frequencies, so gaps that differ by under about 0.4 eV may differ only by noise.", "Hund's coupling, the double counting and the use of a U on anions were chosen here to suit measured gaps, masses and heat capacities, perhaps including this crystal's."]}, "structure": {"cell": {"a": 4.615, "b": 13.641, "c": 6.997, "beta": 101.57}, "sites": [["Fe", "2a", 0, 0, 0], ["Fe", "4e", 0.1426, 0.1695, 0.3812], ["P", "4e", 0.0725, 0.7249, 0.8644], ["P", "4e", 0.1961, 0.5535, 0.2506], ["P", "4e", 0.2636, 0.6129, 0.6953], ["P", "4e", 0.3455, 0.1072, 0.1465], ["P", "4e", 0.3686, 0.056, 0.5706], ["P", "4e", 0.4927, 0.2195, 0.9686]], "relaxed_in": "r²SCAN", "starting_structure": "a calculated one from the Materials Project"}, "values": {"paramagnet's_state_by_DMFT_(insulator_semimetal_bad_metal_damped_metal_or_Fermi_liquid)": "insulator", "paramagnet's_gap_by_DMFT_in_eV": 1.3, "magnetic_ions'_share_of_the_states_at_the_poorer_edge_of_the_gap_by_DMFT_taken_as_0_if_there_is_no_gap_or_a_wide_band_sets_it_in_%": 0, "mass_enhancement_by_DMFT": null, "electronic_heat_capacity_coefficient_γ_by_DMFT_per_formula_unit_in_mJ/(mol_K²)": null, "paramagnet's_largest_lasting_local_moment_along_one_axis_by_DMFT_in_μB": 0.0, "largest_instantaneous_local_moment_along_one_axis_by_DMFT_in_μB": 1.43}, "notes_on_the_results": {"notes": ["DFT+DMFT of the paramagnet at 600 K, by w2dynamics and TRIQS on Quantum ESPRESSO's r²SCAN bands without spin (with a GGA's pseudopotentials). The p levels are lowered by a fixed U, from linear response in other compounds: 2 eV on P. The d shells have U from linear response in PBEsol and J at 70% of the free atom's: 7.3 and 0.82 eV for Fe1; 7.3 and 0.82 eV for Fe2. The double counting is fixed at the bands' own d counts, which holds the shells near those, in place of the density's feedback.", "The paramagnet is an insulator, with a gap of 1.3 eV, where the bands have a gap of 1.3 eV. In their nearest 0.5 eV, the main bodies of states are 27% Fe1 d and 46% Fe2 d on the filled side and 15% Fe1 d and 28% Fe2 d on the empty one.", "Fe1's d shell holds 7.24 electrons with its share of the bonds (7.21 in the bands), and that number fluctuates by ±0.85. Electrons in each orbital, lowest level first: t₂g 1.67; t₂g 1.76; t₂g 1.82; eg 1.01; eg 0.98.", "Fe1's moment is 1.43 μB at any instant, as a root mean square along one axis, and 0.04 μB of that lasts rather than being screened. Its d states peak at about −1.0 and +1.1 eV from the middle of the gap.", "Fe2's d shell holds 7.25 electrons with its share of the bonds (7.21 in the bands), and that number fluctuates by ±0.86. Electrons in each orbital, lowest level first: t₂g 1.69; t₂g 1.76; t₂g 1.78; eg 0.98; eg 1.04.", "Fe2's moment is 1.43 μB at any instant, as a root mean square along one axis, and 0.00 μB of that lasts rather than being screened. Its d states peak at about −1.3 and +1.2 eV from the middle of the gap. Peaks that lie over 1 eV away are rough, and may merge. A broad band may give none, though it holds many states. The gap is found from a self-energy that is continued from imaginary frequencies, so gaps that differ by under about 0.4 eV may differ only by noise."]}, "run_times": {"this_calculation": ["Quantum ESPRESSO, DFPT@PBEsol linear-response Hubbard U with its ground state (30 atoms, 2 perturbed atoms, coarse k- and q-meshes): 31 min on 16 vCPUs (Intel Xeon)."]}}